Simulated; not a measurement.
{"formula": "K3PtH5", "space_group": "P4/mbm", "property": "lattice thermal conductivity", "of": {"temperature_K": 600}, "method": {"name": "the phonons' Boltzmann equation with three-phonon, four-phonon and isotope scattering, and wave-like tunnelling between branches, on forces from r²SCAN", "program": "The DFT code, phono3py 4.13 and FourPhonon 1.3, with our own scripts for the force constants", "known_error": "In our tests near 300 K, some in PBEsol, crystals that were too anharmonic for this method or had imaginary modes came out at 0.3 to 4 times the measured value."}, "notes": ["The crystal is taken as perfectly ordered, and any mixing of its elements on one kind of site, as in a solid solution, would usually lower the conductivity, and greatly if their masses differ widely.", "An element's sites are numbered in the order in which the structure lists them.", "Wavevectors q are in the reciprocal axes of the conventional cell.", "The values leave out spin–orbit coupling.", "The remaining notes are on the crystal's structure and ground state.", "The gap in r²SCAN is typically 20 to 30% too narrow, by our tests."], "caution": "Some of these results are doubtful; see the notes after them.", "values": {"conductivity_W_per_m_K": null}, "structure": {"cell": {"a": 7.356, "c": 5.719}, "sites": [["K", "2a", 0, 0, 0], ["K", "4h", 0.1833, 0.6833, 0.5], ["Pt", "2d", 0, 0.5, 0], ["H", "2b", 0, 0, 0.5], ["H", "8k", 0.3869, 0.8869, 0.2011]], "relaxed_in": "r²SCAN", "starting_structure": "a calculated one from the Materials Project"}, "ground_state": {"method": "r²SCAN", "program": "dft", "energy_above_hull_meV_per_atom": 4, "magnetic_order": "none"}, "notes_on_the_results": {"notes": ["The conductivity isn't settled, since in displacements as large as thermal motion's at 600 K the cubic forces are 34.5% of the harmonic ones, and we trust force constants of the lattice at rest only up to 30%. The fitted force constants give no imaginary phonon.", "The calculation gives its phonons a mean width of 51.4% of their frequencies, counting none as over 100%, which is too wide for the method, whose limit is 8%. That width may be the method's error, since the crystal has stiff bonds, with phonons up to 2118 cm⁻¹, and where such bonds swing, as in a molecular ion, this method can overstate four-phonon scattering. Without four-phonon scattering, whose calculated rates are unsure once they are so high, the mean width would be 6.6%. The solution itself came to 0.97 W/(m K), as a mean over directions. That and the figures below may be far off, and count as no values. In our tests, crystals that were too anharmonic mostly came out at 0.4 to 0.9 times their measured conductivities, but CuI at 4 times. The force constants were fitted to the forces in 66 randomly displaced supercells, with Born charges found by perturbation theory with r²SCAN.", "By direction, the solution came to 0.80 W/(m K) in the plane of a and b, and 1.30 along c.", "The heat capacity is 1.95 MJ/(m³ K). In displacements as large as classical thermal motion's, the cubic forces are 34% of the harmonic ones. The strongest bonds set that figure, which says little of a loosely held atom. Over all the modes, most of which carry little heat, the phonons' widths are on average 51.4% of their frequencies, and would be 6.6% without four-phonon scattering. Four-phonon collisions make 53% of the scattering of those that carry the heat.", "Half of the heat is carried by phonons below 52 cm⁻¹, and nine tenths below 573, in a spectrum that reaches 2118 and whose widest gap runs from 820 to 1709. Half is carried by free paths of over 0.58 nm, in modes that hold 3.6% of the heat capacity. Half is carried by phonons that are faster than 1.7 km/s, and half by those that live longer than 0.49 ps. These medians follow whichever modes still carry the heat, so more scattering can raise them.", "By frequency, in steps of 100 cm⁻¹ from zero, the shares of the heat are 58, 26, 0, 0, 0, 8, 1 and 6%. By branch, counted from the lowest at each wavevector, the first 6 carry 9, 17, 19, 3, 4 and 2%, and the other 48 together 46%.", "These are the 8 modes with the largest shares of the heat on this mesh of 441 wavevectors, each with its number of equivalent wavevectors, its frequency, speed and lifetime, and their joint share: branch 2 at q = (1/7, 0, 0), ×4, 14 cm⁻¹, 2.0 km/s, 8.8 ps, 6.8%; branch 3 at q = (0, 0, 1/9), ×2, 22 cm⁻¹, 3.4 km/s, 4.8 ps, 5.0%; branch 3 at q = (1/7, 0, 1/9), ×8, 29 cm⁻¹, 3.0 km/s, 0.92 ps, 2.7%; branch 3 at q = (1/7, 1/7, 1/9), ×8, 35 cm⁻¹, 2.8 km/s, 1.1 ps, 2.6%; branch 2 at q = (1/7, 1/7, 1/9), ×8, 21 cm⁻¹, 1.8 km/s, 2.1 ps, 1.9%; branch 32 at q = (1/7, 0, 1/9), ×8, 565 cm⁻¹, 11 km/s, 0.06 ps, 1.5%; branch 2 at q = (1/7, 0, 1/9), ×8, 17 cm⁻¹, 1.9 km/s, 1.4 ps, 1.5%; branch 1 at q = (1/7, 1/7, 1/9), ×8, 18 cm⁻¹, 1.6 km/s, 1.8 ps, 1.3%. The modes nearest Γ also stand for the longer waves that the mesh misses, so their shares, and those of the lowest frequencies, depend on the mesh. The four-phonon rates are sampled at random, so the lifetime and share of a mode that is scattered mostly that way can be far off.", "It would be 30% higher without four-phonon scattering, the same with one isotope of each element, and the same by relaxation times, which treat every collision as resisting the flow. Tunnelling between modes gives 87% of it, or 0.85 W/(m K), which is left out of the shares of the heat above. In grains of 100 nm, whose walls scatter every phonon, it is 0.96 W/(m K), or 99% as much. That includes 0.85 W/(m K) of tunnelling, which was calculated again with the walls' scattering added to the modes' widths. Of the heat in those grains, tunnelling aside, half is carried below 56 cm⁻¹ and nine tenths below 576, and the lowest three branches carry 44%. With tunnelling, the conductivity within such a grain is 0.80 W/(m K) along a, 0.80 along b and 1.30 along c. Tunnelling isn't calculated again for the mean values without four-phonon scattering and with one isotope of each element, but is held at 0.85 W/(m K).", "By the fitted force constants, the lowest optical mode at Γ is 51 cm⁻¹, moving the atoms mostly along c, with 83% of its kinetic energy on Pt and 15% on K (15% on K2); and the lowest mode of the waves that double the cell, at Z, is 34 cm⁻¹, with 55% of its kinetic energy on K (34% on K1 and 21% on K2) and 44% on Pt. Under 40 cm⁻¹ the fit can be off by tens of cm⁻¹, and can hide a weak instability. A mode can be low because its atoms are heavy, so these shares needn't show which atom is held most loosely.", "At 600 K its phonons are strongly damped. Heat then also shifts their frequencies, which is left out, and can change the value by a third or more. The widths and the four-phonon share may be too high, and the conductivity too low, since the crystal has stiff bonds, with phonons up to 2118 cm⁻¹, and where such bonds swing, as in a molecular ion, this method can overstate four-phonon scattering. Hydrogen's zero-point motion is large, and its effect on the force constants is left out. In our test, r²SCAN gave LiH 1.5 times its measured conductivity, and NaH 3 times a pressed pellet's.", "A separate calculation of its harmonic spectrum, by frozen waves, found no imaginary mode at its own wavevectors."]}, "run_times": {"this_property": ["Drawing of randomly displaced supercells: 2 s on 4 vCPUs (AMD EPYC).", "r²SCAN single point, 70 runs: from 8 s (54 atoms, 2×2×2 k-mesh) to 39 s (72 atoms, 2×2×2 k-mesh) on 16 vCPUs, summing to 16 min.", "r²SCAN DFPT permittivity and Born charges with their ground state (18 atoms, 36 k-points, further k-points of its own for the field's response): 9 s on 16 vCPUs (AMD EPYC).", "phono3py and FourPhonon, phonon Boltzmann transport with three-phonon scattering and randomly sampled four-phonon processes, after a fit of force constants to given forces (18 atoms, 441 three-phonon q-points): 2.4 min on 16 vCPUs (AMD EPYC).", "Together these used 4.9 vCPU-hours."]}}